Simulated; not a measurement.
{"formula": "CsRb3Tl2Br6", "space_group": "C2/m", "property": "relaxed structure and formation energy", "method": {"name": "r²SCAN+rVV10", "program": "our DFT code"}, "notes": ["A learned potential took the relaxation's first steps, and DFT finished it. No distortion of lower symmetry was looked for, except any that an order of spins or orbitals brings, so the crystal may be unstable against one.", "The values with spin–orbit coupling rest on a further run, with no atom moved. All the others leave it out. In our tests on six compounds, our DFT code and VASP differed by 0.01 eV per atom on average in the coupling's effect on the formation energy.", "The hull is built from a list of measured and predicted phases of these elements, in the same method. Most of those were relaxed by a learned potential and then loosely by DFT, which in a few left the potential's cell as it was.", "Without spin–orbit coupling, which lowers free atoms of Tl, Pb, Bi and Po, the cohesive energy is too high.", "A label such as Rb1 counts that element's sites, in the structure's order.", "The formation energy is relative to bcc Cs, bcc Rb, hcp Tl and solid Br₂.", "Our list of phases has no other structure of this formula, so none was compared.", "Without spin–orbit coupling, the gap in r²SCAN+rVV10 of a halide of Tl or Pb is typically about 10% too narrow.", "With spin–orbit coupling a gap in r²SCAN+rVV10 is usually too narrow, so it needn't be nearer the real one than the gap without."], "structure": {"cell": {"a": 21.064, "b": 4.822, "c": 9.684, "beta": 103.62}, "sites": [["Cs", "2a", 0, 0, 0], ["Rb", "2c", 0, 0, 0.5], ["Rb", "4i", 0.3348, 0, 0.1701], ["Tl", "4i", 0.331, 0, 0.664], ["Br", "4i", 0.1687, 0, 0.5777], ["Br", "4i", 0.1716, 0, 0.0906], ["Br", "4i", 0.4968, 0, 0.7359]], "relaxed_in": "r²SCAN+rVV10", "before_relaxation": {"source": "a calculated one from the Alexandria database", "space_group": "C2/m", "cell": {"a": 21.534, "b": 4.944, "c": 9.888, "beta": 103.35}, "sites": [["Cs", "2a", 0, 0, 0], ["Rb", "2c", 0, 0, 0.5], ["Rb", "4i", 0.3337, 0, 0.1705], ["Tl", "4i", 0.331, 0, 0.6645], ["Br", "4i", 0.1695, 0, 0.5771], ["Br", "4i", 0.1709, 0, 0.09], ["Br", "4i", 0.498, 0, 0.7376]]}}, "values": {"formation_energy_eV_per_atom": -1.624, "energy_above_hull_meV_per_atom": 29, "cohesive_energy_eV_per_atom": 3.03, "band_gap_eV": 4.01, "gap_is_direct": true, "least_direct_gap_eV": 4.01, "density_g_per_cm3": 4.44, "volume_Å3_per_atom": 39.83, "magnetic_order": "none", "formation_energy_with_spin_orbit_eV_per_atom": -1.594, "band_gap_with_spin_orbit_eV": 3.74, "least_direct_gap_with_spin_orbit_eV": 3.74, "dimensions_of_bonding": 3, "is_polar": false, "nearest_neighbours_Å": {"Tl–Br": 3.32, "Rb–Br": 3.33, "Cs–Br": 3.5}, "neighbours": {"Cs": "6 Br (4 at 3.50 and 2 at 3.51 Å) [CsBr₆ octahedron, angles 87 to 93°]", "Rb1": "6 Br (4 at 3.33 and 2 at 3.45 Å) [RbBr₆ octahedron]", "Rb2": "6 Br at 3.34 to 3.47 Å [RbBr₆ octahedron]", "Tl": "6 Br at 3.32 to 3.40 Å [TlBr₆ octahedron]", "Br1": "3 Tl (1 at 3.32 and 2 at 3.36 Å) and 3 Rb (2 at 3.44 and 1 at 3.45 Å)", "Br2": "3 Rb (1 at 3.34 and 2 at 3.47 Å), 2 Tl at 3.39 Å and 1 Cs at 3.51 Å", "Br3": "3 Rb (2 at 3.33 and 1 at 3.45 Å), 1 Tl at 3.40 Å and 2 Cs at 3.50 Å"}, "lowest_mixture_of_other_formulas": [{"formula": "RbBr", "space_group": "Pm-3m", "share_of_atoms": 0.5, "formation_energy_eV_per_atom": -1.985, "structure_is_from": "the Materials Project"}, {"formula": "TlBr", "space_group": "Pm-3m", "share_of_atoms": 0.333, "formation_energy_eV_per_atom": -0.954, "structure_is_from": "the Materials Project"}, {"formula": "CsBr", "space_group": "Pm-3m", "share_of_atoms": 0.167, "formation_energy_eV_per_atom": -2.06, "structure_is_from": "the Materials Project"}], "energy_above_that_mixture_meV_per_atom": 29}, "notes_on_the_results": {"notes": ["Through its 6 Br, Tl shares edges with 4 Tl. That count leaves out Cs and Rb.", "The RbBr in the mixture lies 3 meV per atom below its usual form, which is in space group Fm-3m (COD 9009737).", "No moments survive from a start with parallel spins.", "The band gap is direct, at the zone-boundary point k = (1, 0, −0.5). Here k is in the reciprocal axes of the conventional cell."], "on_the_method": {"known_error": "On compounds with a large volume per atom in our tests, it missed measured formation enthalpies by 0.06 eV per atom and volumes by 1.7% on average. Its competing phases and elements may have used any of our builds. Put on one zero, their energies agreed within 0.13 meV per atom in nine of ten, but about one magnetic run in fifty ended in another state."}}, "run_times": {"relaxation_and_ground_state": ["The learned potential PET-MAD, first guess at the structure, which DFT may not use (12 atoms): 14 s on 4 vCPUs (Intel Xeon).", "Our DFT code, r²SCAN+rVV10 single point, 2 runs (12 atoms): 14 s (15 k-points) and 23 s (24 k-points, spin-polarised) on 4 vCPUs (Intel Xeon).", "Our DFT code, r²SCAN+rVV10 relaxation, 2 runs (12 atoms): 6 s (24 k-points, 7 steps) and 6 s (96 k-points, 2 steps) on 16 vCPUs (AMD EPYC).", "Our DFT code, r²SCAN+rVV10 single point with band energies, 2 runs (12 atoms, 24 k-points): 7 s (bands at 76 k-points) and 11 s (bands at 32 k-points) on 16 vCPUs.", "Our DFT code, r²SCAN+rVV10+SOC single point with band energies, 2 runs (12 atoms, 15 k-points): 7 s (with a search for the band edges over many further k-points) and 20 s (bands at 11 k-points) on 16 vCPUs.", "Together these used 19 vCPU-minutes."]}}